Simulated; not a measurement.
{"formula": "Ca3As4", "space_group": "Fdd2", "property": "lattice thermal conductivity", "of": {"temperature_K": 300}, "method": {"name": "the phonons' Boltzmann equation with three-phonon, four-phonon and isotope scattering, and wave-like tunnelling between branches, on forces from r²SCAN+rVV10", "program": "The DFT code, phono3py 4.13 and FourPhonon 1.3, with our own scripts for the force constants", "known_error": "In our test of r²SCAN near 300 K on 44 crystals that are bonded in three dimensions, it lay typically 13% above single crystals' measured values and 50% above polycrystals', and one in ten was off by a factor of 2."}, "notes": ["The conductivity is a mean over directions, for the perfect lattice as it is at 0 K, whether or not that survives to this temperature.", "The force constants were fitted to the forces in 100 randomly displaced supercells, with Born charges found by perturbation theory with r²SCAN.", "The strongest bonds set the cubic forces' share, which says little of a loosely held atom.", "The carriers' medians are weighted by the heat that each mode carries, and that of the free path needn't be the product of the other two. These medians follow whichever modes still carry the heat, so more scattering can raise them.", "Branches are counted from the lowest at each wavevector.", "The phonons' mesh has 660 wavevectors, and a listed mode's share of the heat is that of all its equivalent wavevectors together. The modes nearest Γ also stand for the longer waves that the mesh misses, so their shares, and those of the lowest frequencies, depend on the mesh.", "Tunnelling between branches is in the conductivity, and is left out of the shares of the heat and of the medians.", "An element's sites are numbered in the order in which the structure lists them.", "Wavevectors q are in the reciprocal axes of the conventional cell."], "caution": "The crystal's structure or ground state is in some doubt; see the notes after the results.", "structure": {"cell": {"a": 14.242, "b": 16.889, "c": 5.686}, "sites": [["Ca", "8a", 0, 0, 0], ["Ca", "16b", 0.0045, 0.1669, 0.4563], ["As", "16b", 0.0831, 0.3312, 0.4636], ["As", "16b", 0.0889, 0.4949, 0.0034]], "relaxed_in": "r²SCAN+rVV10", "starting_structure": "a calculated one, made by putting other elements into a structure from the Materials Project or the Crystallography Open Database and relaxing it with the learned potential PET-OMat"}, "values": {"conductivity_W_per_m_K": 2.1, "conductivity_by_axis_W_per_m_K": {"a": 2.3, "b": 2.0, "c": 2.0}, "isotopically_pure_conductivity_W_per_m_K": 2.1, "conductivity_in_100_nm_grains_W_per_m_K": 1.4, "conductivity_by_axis_within_one_100_nm_grain_W_per_m_K": {"a": 1.6, "b": 1.3, "c": 1.4}, "frequency_below_which_heat_is_carried_in_100_nm_grains_cm-1": {"50%": 47, "90%": 109}, "percent_of_heat_by_the_lowest_three_branches_in_100_nm_grains": 78, "lattice_thermal_diffusivity_mm2_per_s": 1.3, "isochoric_heat_capacity_MJ_per_m3_K": 1.61, "heat_carriers": {"median_free_path_nm": 37, "median_speed_km_per_s": 2.4, "median_lifetime_ps": 14, "percent_of_heat_capacity_that_carries_half_the_heat": 0.55}, "frequency_below_which_heat_is_carried_cm-1": {"50%": 39, "90%": 83}, "percent_of_heat_by_frequency_cm-1": {"0 to 20": 14, "20 to 40": 37, "40 to 60": 27, "60 to 80": 11, "80 to 100": 3, "100 to 120": 2, "120 to 140": 1, "over 140": 4}, "percent_of_heat_by_branch": {"1": 30, "2": 27, "3": 28, "4": 3, "5": 2, "6": 1, "7 to 42": 10}, "modes_that_carry_the_most_heat": [{"branch": 3, "at": "q = (1/5, 0, 0)", "equivalent_wavevectors": 2, "frequency_cm-1": 22, "speed_km_per_s": 4.6, "lifetime_ps": 70, "percent_of_heat": 4.1}, {"branch": 2, "at": "q = (0, 0, 1/11)", "equivalent_wavevectors": 2, "frequency_cm-1": 14, "speed_km_per_s": 2.6, "lifetime_ps": 140, "percent_of_heat": 3.3}, {"branch": 3, "at": "q = (1/5, 1/3, 1/11)", "equivalent_wavevectors": 8, "frequency_cm-1": 44, "speed_km_per_s": 4.2, "lifetime_ps": 14, "percent_of_heat": 2.7}, {"branch": 1, "at": "q = (0, 1/3, 0)", "equivalent_wavevectors": 2, "frequency_cm-1": 18, "speed_km_per_s": 2.6, "lifetime_ps": 87, "percent_of_heat": 2.6}, {"branch": 3, "at": "q = (0, 1/3, 1/11)", "equivalent_wavevectors": 4, "frequency_cm-1": 39, "speed_km_per_s": 4.3, "lifetime_ps": 21, "percent_of_heat": 2.6}, {"branch": 3, "at": "q = (1/5, 0, 1/11)", "equivalent_wavevectors": 4, "frequency_cm-1": 31, "speed_km_per_s": 4.2, "lifetime_ps": 21, "percent_of_heat": 2.1}, {"branch": 1, "at": "q = (1/5, 1/3, 0)", "equivalent_wavevectors": 4, "frequency_cm-1": 21, "speed_km_per_s": 2.5, "lifetime_ps": 47, "percent_of_heat": 2.0}, {"branch": 2, "at": "q = (1/5, 0, 1/11)", "equivalent_wavevectors": 4, "frequency_cm-1": 20, "speed_km_per_s": 2.7, "lifetime_ps": 49, "percent_of_heat": 2.0}], "heat_capacity_weighted_anharmonic_linewidth_percent_of_frequency": 1.9, "cubic_forces_at_classical_thermal_displacements_percent_of_harmonic": 21, "four_phonon_percent_of_heat_carrying_phonons_scattering": 4, "tunnelling_percent_of_conductivity": 9}, "ground_state": {"method": "r²SCAN+rVV10", "program": "dft", "energy_above_hull_meV_per_atom": 3, "magnetic_order": "none"}, "notes_on_the_results": {"notes": ["The conductivity would be 4% higher without four-phonon scattering, and 1% higher in the relaxation-time approximation.", "Our own correction for the longest sound waves, which phono3py's mesh samples poorly, gives 13% of the conductivity.", "The grains' walls are taken to scatter every phonon. The conductivity in grains includes 0.19 W/(m K) of tunnelling, which was calculated again with the walls' scattering added to the modes' widths. The values by axis within one grain include tunnelling.", "Tunnelling isn't calculated again for the mean values without four-phonon scattering and with one isotope of each element, but is held at 0.19 W/(m K).", "By the fitted force constants, the lowest optical mode at Γ is 72 cm⁻¹, moving the atoms mostly along c, with 82% of its kinetic energy on As (43% on As1 and 39% on As2) and 18% on Ca (11% on Ca2); and the lowest mode of the waves that double the cell, at the zone-boundary point q = (0, 1, 0), is 46 cm⁻¹, with 79% of its kinetic energy on As (49% on As2 and 31% on As1) and 21% on Ca (13% on Ca2). A mode can be low because its atoms are heavy, so these shares needn't show which atom is held most loosely.", "A separate calculation of its harmonic spectrum, by frozen waves, found no imaginary mode at its own wavevectors.", "The remaining notes are on the crystal's structure and ground state.", "At its size, the gap in r²SCAN+rVV10 is typically 20 to 40% too narrow, by our tests, and can be under half the real one."]}, "run_times": {"this_property": ["Drawing of randomly displaced supercells: 2 s on 4 vCPUs (AMD EPYC).", "r²SCAN+rVV10 single point, 104 runs: from 7 s (42 atoms, 2×2×2 k-mesh) to 44 s (70 atoms, 9 k-points) on 16 vCPUs, summing to 29 min.", "r²SCAN DFPT permittivity and Born charges with their ground state (14 atoms, 81 k-points, 375-point k-mesh for the density and further k-points of its own for the field's response): 3.6 min on 16 vCPUs (Intel Xeon).", "phono3py and FourPhonon, phonon Boltzmann transport with three-phonon scattering and randomly sampled four-phonon processes, after a fit of force constants to given forces (14 atoms, 660 three-phonon q-points): 5.6 min on 16 vCPUs (AMD EPYC).", "Together these used 10 vCPU-hours."]}}